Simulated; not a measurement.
{"formula": "Nb2Pd3", "space_group": "I4/mmm", "property": "relaxed structure and formation energy", "method": {"name": "r²SCAN", "program": "dft", "known_error": "On alloys and other crystals with few anions or none in our tests, it missed measured formation enthalpies by 0.05 eV per atom and volumes by 1.5% on average. Its competing phases and elements may have used any of our builds. Put on one zero, their energies agreed within 0.13 meV per atom in nine of ten, but about one magnetic run in fifty ended in another state."}, "notes": ["A learned potential took the relaxation's first steps, and DFT finished it. No distortion of lower symmetry was looked for, except any that an order of spins or orbitals brings, so the crystal may be unstable against one.", "The hull is built from a list of measured and predicted phases of these elements, in the same method. Most of those were relaxed by a learned potential and then loosely by DFT, which in a few left the potential's cell as it was.", "In our tests the cohesive energies of 22 transition metals missed by 0.4 eV per atom on average, and a compound carries its elements' errors in proportion.", "The states at the Fermi level are averaged over about 0.1 eV.", "A label such as Pd1 counts that element's sites, in the structure's order.", "The formation energy is relative to bcc Nb and fcc Pd (ferromagnetic in r²SCAN, unlike the real metal; the moments lower that metal by about 10 meV per Pd atom).", "Our list of phases has no other structure of this formula, so none was compared."], "values": {"formation_energy_eV_per_atom": -0.322, "energy_above_hull_meV_per_atom": 76, "cohesive_energy_eV_per_atom": 5.35, "band_gap_eV": 0.0, "states_at_fermi_level_per_eV_per_atom": 0.62, "unenhanced_sommerfeld_coefficient_mJ_per_K2_per_mol_of_atoms": 1.46, "density_g_per_cm3": 10.56, "volume_Å3_per_atom": 15.89, "magnetic_order": "none", "dimensions_of_bonding": 3, "is_polar": false, "nearest_neighbours_Å": {"Nb–Pd": 2.79, "Pd–Pd": 2.82}, "neighbours": {"Nb": "8 Pd (4 at 2.79 and 4 at 2.85 Å) and 4 Nb at 2.82 Å [cuboctahedron]", "Pd1": "4 Pd at 2.82 Å and 8 Nb at 2.85 Å [cuboctahedron]", "Pd2": "4 Nb at 2.79 Å and 8 Pd (4 at 2.82 and 4 at 2.85 Å) [cuboctahedron]"}, "lowest_mixture_of_other_formulas": [{"formula": "NbPd2", "space_group": "Immm", "share_of_atoms": 0.8, "formation_energy_eV_per_atom": -0.436, "structure_is_from": "the Materials Project"}, {"formula": "Nb2Pd", "space_group": "Fmmm", "share_of_atoms": 0.2, "formation_energy_eV_per_atom": -0.244, "structure_is_from": "the Materials Project"}], "energy_above_that_mixture_meV_per_atom": 76}, "structure": {"cell": {"a": 2.817, "c": 20.025}, "sites": [["Nb", "4e", 0, 0, 0.3983], ["Pd", "2a", 0, 0, 0], ["Pd", "4e", 0, 0, 0.1992]], "relaxed_in": "r²SCAN", "before_relaxation": {"source": "a calculated one from the Alexandria database", "space_group": "I4/mmm", "cell": {"a": 2.842, "c": 20.164}, "sites": [["Nb", "4e", 0, 0, 0.3982], ["Pd", "2a", 0, 0, 0], ["Pd", "4e", 0, 0, 0.199]]}}, "notes_on_the_results": {"notes": ["No lower state came from starting with parallel or opposed spins."]}, "run_times": {"relaxation_and_ground_state": ["The learned potential PET-MAD, first guess at the structure, which DFT may not use (5 atoms): 10 s on 4 vCPUs (Intel Xeon).", "r²SCAN single point, 11 runs: from 5 s (5 atoms, 128 k-points, spin-polarised) to 26 s (10 atoms, 200 k-points, spin-polarised, light settings) on 4 vCPUs, summing to 98 s.", "r²SCAN single point (10 atoms, 196 k-points, spin-polarised, light settings): 6 s on 16 vCPUs (Intel Xeon 6975P-C).", "r²SCAN relaxation (5 atoms, 484 k-points, 5 steps): 8 s on 4 vCPUs (Intel Xeon 6975P-C).", "r²SCAN single point with band energies (5 atoms, 675 k-points, bands at 245 k-points): 14 s on 4 vCPUs (Intel Xeon 6975P-C).", "Together these used 10 vCPU-minutes."]}}